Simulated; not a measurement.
{"formula": "Cu2Cr3TaS8", "space_group": "Pm", "property": "magnetic ground state among collinear orders", "method": {"name": "r²SCAN", "program": "dft", "known_error": "On metals of V to Ni other than oxides and halides in our tests, it told rightly whether a magnet has a net moment or is an antiferromagnet in 82 of 96, made strong magnets' net moments 14% too large on average, and gave moments to 13 of 22 that have no magnetic order. Its competing phases and elements may have used any of our builds. Put on one zero, their energies agreed within 0.13 meV per atom in nine of ten, but about one magnetic run in fifty ended in another state."}, "notes": ["The moments are spins alone, and a site's is that within a sphere whose radius is about 0.4 of its atom's shortest bond.", "A label such as Cr1 counts that element's sites, in the structure's order.", "The values with spin–orbit coupling rest on a further run, with no atom moved and the spins started along c. All the others leave it out.", "Plain r²SCAN's moments in the antiferromagnetic metals that we tested were about right where the measured ones are large, but 1 to 2 μB too high where those are about 2 μB or less. Plain r²SCAN also gives moments, small or large, to many metals that have no magnetic order.", "Without a U, r²SCAN can turn an insulating sulfide or selenide with moments into a metal, as r²SCAN did GaV₄S₈ in our tests, though most such metals had no gap in HSE06 either."], "caution": "Some of these results are doubtful; see the notes after them.", "values": {"magnetic_order": "antiferromagnetic", "kind_of_order_is_decided_in_this_method": false, "net_moment_μB_per_formula_unit": 0.0, "site_moments_μB": {"Cr1": [2.66, -2.66], "Cr2": [2.62, -2.62], "Cr3": [2.62, -2.62], "Ta": [0.05, -0.05], "S3": [0.04, -0.04], "S6": [0.04, -0.04], "S8": [0.05, -0.05]}, "with_spin_orbit": {"sizes_of_spin_moments_μB": {"Cr": 2.63}}, "without_it_on_the_same_k_points": {"sizes_of_spin_moments_μB": {"Cr": 2.63}}, "list_of_orders": [{"order": "the ground state's order (spins opposed in all of the Cr2–Cr3 pairs at 3.35 Å, all of the Cr1–Cr2 pairs at 6.27 Å and none of the Cr1–Cr3 pairs at 6.33 Å)", "energy_meV_per_magnetic_atom": -9.0}, {"order": "spins opposed in all of the Cr2–Cr3 pairs at 3.35 Å, none of the Cr1–Cr2 pairs at 6.27 Å and none of the Cr1–Cr3 pairs at 6.33 Å", "energy_meV_per_magnetic_atom": -8.2}, {"order": "spins opposed in all of the Cr2–Cr3 pairs at 3.35 Å, all of the Cr1–Cr2 pairs at 6.27 Å and all of the Cr1–Cr3 pairs at 6.33 Å", "energy_meV_per_magnetic_atom": -7.6}, {"order": "parallel spins", "energy_meV_per_magnetic_atom": 0}]}, "structure": {"cell": {"a": 5.947, "b": 3.453, "c": 12.438, "beta": 100.42}, "sites": [["Cu", "1a", 0, 0, 0], ["Cu", "1b", 0.37, 0.5, 0.5828], ["Cr", "1a", 0.428, 0, 0.2952], ["Cr", "1a", 0.9519, 0, 0.7825], ["Cr", "1b", 0.4175, 0.5, 0.8015], ["Ta", "1b", 0.8943, 0.5, 0.2916], ["S", "1a", 0.0513, 0, 0.1802], ["S", "1a", 0.309, 0, 0.9102], ["S", "1a", 0.5602, 0, 0.6859], ["S", "1a", 0.7943, 0, 0.4144], ["S", "1b", 0.0601, 0.5, 0.674], ["S", "1b", 0.2993, 0.5, 0.4024], ["S", "1b", 0.5368, 0.5, 0.1762], ["S", "1b", 0.8084, 0.5, 0.8989]], "relaxed_in": "r²SCAN", "starting_structure": "a calculated one from the Alexandria database"}, "ground_state": {"method": "r²SCAN", "program": "dft", "energy_above_hull_meV_per_atom": 82}, "notes_on_the_results": {"notes": ["By their coarse meshes of k-points, the list's energies can be several meV off.", "The crystal lies 82 meV per atom above another structure of this formula, one from the Materials Project in space group Pmna.", "The magnetic order is undecided, since the lowest states are too close to rank with confidence. One of them has a net moment of 2.8 μB per formula unit, and the values are for another. Spins are opposed in all of the Cr2–Cr3 pairs at 3.24 Å and in none of the Cr1–Cr1 pairs at 3.45 Å. The spins form (101) layers 2.5 Å apart, two up and two down.", "This is the lowest state found from 25 collinear starts. The list's distances and energies, per Cr, are from rougher runs with fewer k-points, on the structure relaxed from parallel spins. With the two compared states relaxed and with the full k-points, this state lies 19.8 meV per Cr below parallel spins. The list leaves out further states, from −6.9 up.", "This order ends lower than in the list, after a relaxation that strains the crystal by up to 1.2% and shifts atoms by up to 0.07 Å."]}}